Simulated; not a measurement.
{"formula": "FeGe(OH)6", "space_group": "P-1", "property": "the elastic constants, and the bulk, shear and Young's moduli, in a hybrid", "method": {"name": "small strains in a hybrid, starting from the crystal as relaxed in PBE0", "program": "dft", "run_in": "PBE0", "as_run": ["The DFT code strained the relaxed crystal in PBE0. Its stresses aren't corrected for its coarse k-mesh, since we make no such correction for a magnetic insulator."], "by_quantity": ["elastic constant C₁₁, elastic constant C₁₂, elastic constant C₁₃, elastic constant C₃₃, elastic constant C₄₄, elastic constant C₆₆: PBE0; in the model cell's axes, which needn't be the real crystal's"], "in_general": "The crystal is strained slightly along each independent direction, in the hybrid that relaxed it and its own magnetic order. Each cell's atoms are relaxed on a coarse k-mesh, and r²SCAN's change of stress on a fine one corrects for that, except in a magnetic or correlated insulator, or where a strain nearly closes r²SCAN's gap. The moduli are Hill's means at 0 K. The DFT code relaxes the crystal and each strained cell's atoms, and gives the stresses. Our own scripts combine them and fit the constants.", "caveats": ["The real crystal is in P4₂/n, with its H disordered. This is an ordered model of it."]}, "notes": ["The DFT code strained the relaxed crystal in PBE0. Its stresses aren't corrected for its coarse k-mesh, since we make no such correction for a magnetic insulator."], "values": {"bulk_modulus_in_GPa": 79, "shear_modulus_in_GPa": 51, "Young's_modulus_in_GPa": 126}, "structure": {"cell": {"a": 7.464, "b": 7.545, "c": 7.563, "alpha": 90.19, "beta": 90.3, "gamma": 90.12}, "sites": [["Fe", "1a", 0, 0, 0], ["Fe", "1e", 0.5, 0.5, 0], ["Fe", "1f", 0.5, 0, 0.5], ["Fe", "1g", 0, 0.5, 0.5], ["Ge", "1b", 0, 0, 0.5], ["Ge", "1c", 0, 0.5, 0], ["Ge", "1d", 0.5, 0, 0], ["Ge", "1h", 0.5, 0.5, 0.5], ["O", "2i", 0.057, 0.4272, 0.7689], ["O", "2i", 0.0715, 0.0713, 0.7302], ["O", "2i", 0.0816, 0.7328, 0.9399], ["O", "2i", 0.0848, 0.7676, 0.5501], ["O", "2i", 0.2318, 0.0642, 0.4202], ["O", "2i", 0.2345, 0.4365, 0.0753], ["O", "2i", 0.2661, 0.0804, 0.059], ["O", "2i", 0.2682, 0.423, 0.4309], ["O", "2i", 0.415, 0.5526, 0.7314], ["O", "2i", 0.4195, 0.9438, 0.7665], ["O", "2i", 0.4305, 0.77, 0.0699], ["O", "2i", 0.438, 0.732, 0.4309], ["H", "2i", 0.0633, 0.297, 0.7606], ["H", "2i", 0.0923, 0.7372, 0.8117], ["H", "2i", 0.1969, 0.0349, 0.7407], ["H", "2i", 0.2084, 0.7624, 0.5087], ["H", "2i", 0.2375, 0.0582, 0.2909], ["H", "2i", 0.239, 0.441, 0.2052], ["H", "2i", 0.2615, 0.2108, 0.0564], ["H", "2i", 0.2633, 0.2936, 0.4382], ["H", "2i", 0.2918, 0.5102, 0.7348], ["H", "2i", 0.3034, 0.7596, 0.0375], ["H", "2i", 0.4077, 0.8153, 0.7615], ["H", "2i", 0.4356, 0.7365, 0.3018]], "relaxed_in": "PBE0", "starting_structure": "one from the Crystallography Open Database (Ross et al., American Mineralogist, 1988), to which we added H by geometry"}, "notes_on_the_results": {"notes": ["Elastic constants in GPa (atoms relaxed under strains of about 1%, x along a and y in the plane of a and b): C₁₁ = 155, C₁₂ = 36.5, C₁₃ = 39.6, C₂₂ = 179, C₂₃ = 29.7, C₃₃ = 169, C₄₄ = 40.0, C₅₅ = 46.9, C₆₆ = 42.9, C₁₄ = 0.1, C₁₅ = −1.8, C₁₆ = −4.8, C₂₄ = 6.1, C₂₅ = −0.3, C₂₆ = 3.4, C₃₄ = −5.1, C₃₅ = 1.8, C₃₆ = 2.6, C₄₅ = 0.5, C₄₆ = 0.1, C₅₆ = −0.8.", "A polycrystal, by Hill's mean: bulk modulus 79.4 GPa, shear modulus 51.0 GPa, Young's modulus 126 GPa, Poisson's ratio 0.24."]}, "run_times": {"this_calculation": ["PBE0 relaxation in a fixed cell for the elastic constants, 13 runs (56 atoms, 16 k-points, spin-polarised): from 10 min (2 steps) to 20 min (5 steps) on 16 vCPUs, summing to 3.1 h."]}}